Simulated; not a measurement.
{"formula": "GaSn2Bi", "space_group": "R3m", "property": "plasma frequency and Fermi velocity", "method": {"name": "r²SCAN+rVV10", "program": "The DFT code and BoltzTraP2 26.3.1", "known_error": "In our tests on 28 metals, its plasma frequencies missed the measured ones by 13% in the median and were mostly too high, most of all in the magnets Fe and FeSn, at 1.7 and 2.6 times the measured."}, "notes": ["BoltzTraP2 interpolated the bands from 1276 irreducible k-points. The sums over the Fermi surface are at 300 K, without spin–orbit coupling. The plasma frequency is Drude's, unscreened. All electrons are taken to have one mean free path λ, which isn't calculated. Correlations that make electrons heavier are left out."], "structure": {"cell": {"a": 4.311, "c": 20.467}, "sites": [["Ga", "3a", 0, 0, 0], ["Sn", "3a", 0, 0, 0.3987], ["Sn", "3a", 0, 0, 0.5931], ["Bi", "3a", 0, 0, 0.8314]], "relaxed_in": "r²SCAN+rVV10", "starting_structure": "a calculated one from the Alexandria database"}, "values": {"plasma_frequency_eV": 7.28, "rms_fermi_velocity_1e5_m_per_s": 11.4, "resistivity_times_mean_free_path_1e-16_ohm_m2": 11.0, "lowest_plasma_frequency_eV": 6.24, "highest_plasma_frequency_eV": 9.01, "resistivity_times_mean_free_path_along_best_axis_1e-16_ohm_m2": 7.6, "resistivity_times_mean_free_path_along_worst_axis_1e-16_ohm_m2": 14.3}, "ground_state": {"method": "r²SCAN+rVV10", "program": "dft", "energy_above_hull_meV_per_atom": 128, "magnetic_order": "none"}, "notes_on_the_results": {"notes": ["The plasma frequency is 6.24 eV in the ab plane and 9.01 along c, with a root mean square of 7.28. On their own k-mesh, these sums have 0.43 states per eV and atom at the Fermi level.", "The resistivity times λ is 14.3 × 10⁻¹⁶ Ω m² in the ab plane and 7.60 along c, with a harmonic mean of 11.0.", "The remaining notes are on the crystal's structure and ground state.", "The crystal's relaxation began in space group Cm with 4 atoms in the primitive cell, and ended within 0.03 Å of the higher symmetry of space group R3m."]}, "run_times": {"this_property": ["r²SCAN+rVV10 single point with band energies (4 atoms, 405 k-points, bands at 204 k-points): 32 s on 4 vCPUs (Intel Xeon).", "r²SCAN+rVV10 single point with band energies, 4 runs (4 atoms, 405 k-points): from 17 s (bands at 488 k-points) to 22 s (bands at 1,276 k-points) on 16 vCPUs (Intel Xeon), summing to 79 s.", "BoltzTraP2, band interpolation and Boltzmann transport, 3 runs (4 atoms, 6 bands): from 13 s (1,276 irreducible k-points) to 17 s (204 irreducible k-points) on 4 vCPUs (AMD EPYC), summing to 45 s.", "Together these used 26 vCPU-minutes."]}}